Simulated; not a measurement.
{"formula": "BaLa4Co5O15", "space_group": "P-1", "property": "band gap", "method": {"name": "HSE06, without phonons or spin–orbit coupling", "program": "dft", "known_error": "In our tests on 44 magnetic insulators of 3d metals, HSE06 missed the measured gap, mostly an edge of absorption, by 0.7 eV on average, and was usually too wide."}, "notes": ["Whether the gap is direct is left open, since the calculated cell is nearly 5 copies of a smaller one, whose bands it folds together.", "HSE06 can hold up moments and open a false gap in a compound that is really a metal, as many with one d electron or a mixed valence are.", "The remaining notes are on the crystal's structure and ground state.", "r²SCAN+U can choose the wrong magnetic order, or give one to a crystal that really has none.", "With a U, an order of the d orbitals can distort a crystal far more than it really does."], "structure": {"cell": {"a": 5.563, "b": 9.524, "c": 12.187, "alpha": 75.04, "beta": 76.92, "gamma": 73.85}, "sites": [["Ba", "2i", 0.0095, 0.2494, 0.7495], ["La", "2i", 0.2053, 0.647, 0.9469], ["La", "2i", 0.2063, 0.1475, 0.4506], ["La", "2i", 0.3963, 0.5562, 0.6466], ["La", "2i", 0.402, 0.056, 0.1509], ["Co", "1a", 0, 0, 0], ["Co", "1g", 0, 0.5, 0.5], ["Co", "2i", 0.1966, 0.4005, 0.1999], ["Co", "2i", 0.1967, 0.8973, 0.6983], ["Co", "2i", 0.3918, 0.7977, 0.3988], ["Co", "2i", 0.4055, 0.2973, 0.9007], ["O", "2i", 0.014, 0.7415, 0.7225], ["O", "2i", 0.0426, 0.9392, 0.845], ["O", "2i", 0.0802, 0.9667, 0.3716], ["O", "2i", 0.1403, 0.4473, 0.8417], ["O", "2i", 0.1604, 0.6626, 0.4698], ["O", "2i", 0.1717, 0.443, 0.3447], ["O", "2i", 0.2309, 0.1258, 0.9445], ["O", "2i", 0.2357, 0.3362, 0.0633], ["O", "2i", 0.312, 0.8338, 0.0315], ["O", "2i", 0.322, 0.3695, 0.554], ["O", "2i", 0.3521, 0.8453, 0.552], ["O", "2i", 0.398, 0.041, 0.6592], ["O", "2i", 0.4032, 0.5352, 0.1244], ["O", "2i", 0.4588, 0.7612, 0.2529], ["O", "2i", 0.4669, 0.7606, 0.7664]], "relaxed_in": "r²SCAN+U (U = 2.3 eV on Co)", "starting_structure": "a calculated one from the Materials Project"}, "values": {"band_gap_eV": 1.52, "gap_type": null, "least_direct_gap_eV": null, "sizes_of_the_largest_moments_within_atomic_spheres_μB": {"Co": 3.0, "O": 0.14}}, "ground_state": {"method": "r²SCAN+U", "program": "dft", "energy_above_hull_meV_per_atom": 22, "band_gap_eV": 0.51, "magnetic_order": "ferrimagnetic", "kind_of_order_is_decided_in_this_method": false}, "notes_on_the_results": {"notes": ["The remaining notes are on the crystal's structure and ground state.", "The crystal's relaxation began in space group C2/c with 50 atoms in the primitive cell, and didn't keep that symmetry."]}, "run_times": {"this_property": ["HSE06 single point with band energies (50 atoms, 16 k-points, bands at 7 k-points, spin-polarised): 12 min on 32 vCPUs (Intel Xeon)."]}}